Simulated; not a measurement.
{"formula": "Ba2MgAl3Sn4", "space_group": "P-4m2", "property": "Bader charges", "method": {"name": "r²SCAN, with Bader's analysis of the density", "program": "our DFT code", "known_error": "In our tests on over 100 crystals, our DFT code's and VASP's mean charges of an element differed by 0.01 e in the median, and by about 0.3 e at most, in perchlorates, where our DFT code's match a calculation with all the electrons."}, "notes": ["Sites are numbered by element in the order of the structure's list, and are given only where an element's atoms differ by 0.05 e or more.", "A Bader charge is not an oxidation state: in a salt it's usually smaller, and in an alloy it also counts how the atoms share the space.", "Our own script averages the atoms' charges, and gives any maximum of the density on a bond between two like atoms of a non-metal or metalloid to those atoms.", "Electrons between the atoms, as in an electride, count as an atom's unless the density has a maximum there.", "The values leave out spin–orbit coupling."], "values": {"mean_charges_e": {"Ba": 1.26, "Mg": 1.41, "Al": 0.72, "Sn": -1.52}, "charges_of_unlike_sites_e": {"Al1": 0.4, "Al2": 0.88, "Sn1": -1.13, "Sn2": -1.15, "Sn3": -1.91}, "mean_basin_volumes_Å3": {"Ba": 28.9, "Mg": 8.8, "Al": 17.6, "Sn": 40.0}}, "structure": {"cell": {"a": 5.07, "c": 10.88}, "sites": [["Ba", "2g", 0, 0.5, 0.2544], ["Mg", "1a", 0, 0, 0], ["Al", "1b", 0.5, 0.5, 0], ["Al", "2g", 0, 0.5, 0.617], ["Sn", "1c", 0.5, 0.5, 0.5], ["Sn", "1d", 0, 0, 0.5], ["Sn", "2g", 0, 0.5, 0.869]], "relaxed_in": "r²SCAN", "starting_structure": "a calculated one from the Alexandria database"}, "ground_state": {"method": "r²SCAN", "program": "our DFT code", "energy_above_hull_meV_per_atom": 52, "magnetic_order": "none"}, "run_times": {"this_property": ["Our DFT code, r²SCAN single point with Bader charges (10 atoms, 294 k-points): 31 s on 4 vCPUs (AMD EPYC)."]}}